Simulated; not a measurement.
{"formula": "LaAu6Al", "space_group": "P4/mmm", "property": "optical response and colour of a metal", "method": {"name": "r²SCAN", "program": "dft", "known_error": "In our tests on 21 metals, its reflectance near 633 nm missed the measured one by 4 percentage points in the median, but by 19 to 28 in copper, TiN and AuAl₂, and in an earlier test by 38 in VN."}, "notes": ["The spectrum is that of independent particles, without local fields or spin–orbit coupling. The free electrons' damping isn't calculated, but taken as 0.1 eV. The transitions between bands are smeared by 0.1 eV, and their lifetimes, which would smooth peaks and dips, are left out.", "A reflectance is a flat surface's at normal incidence, and the colour is that of its mirror reflection in daylight. They and ε are means over polarisations. The film is free-standing and has that mean ε, and the sunlight is AM1.5G. The sphere is far smaller than the wavelength, and a value for a range is a mean over photon energy.", "r²SCAN puts the filled d bands of Au too high, so any transitions from them begin too low, in a true metal by some tenths of an eV. r²SCAN misplaces the f levels of La, so the transitions from or to them are unreliable.", "The lowest plasmon is taken as the first energy at which ε₁ rises through zero with an ε₂ under 2, or under 5 if that zero is sharp. The strongest peak of energy loss can lie far higher. Over 8 eV ε₁ often grazes zero, so the plasmon can be many eV wide, and another zero could have counted. Its energy hasn't been tested against measurement."], "values": {"unscreened_plasma_energy_of_free_electrons_eV": 5.26, "least_unscreened_plasma_energy_over_polarisations_eV": 3.34, "polarisation_of_plasmon_and_onset": "across c", "lowest_plasmon_eV": 9.4, "interband_onset_eV": null, "reflectance_percent": {"450 nm": 54, "550 nm": 60, "633 nm": 66, "650 nm": 67}, "permittivity_at_633_nm": {"ε1": -9.4, "ε2": 12}, "interband_ε2": {"0.5 eV": 104, "0.75 eV": 58, "1 eV": 41, "1.25 eV": 23, "1.5 eV": 16, "2 eV": 12, "3 eV": 7.9, "5 eV": 5.7}, "plasmonic_quality_−ε1/ε2_at_633_nm": 0.78, "colour_CIELAB": {"L*": 82, "a*": 1, "b*": 7, "C*": 7}, "sunlight_absorbed_by_an_opaque_piece_percent": 30, "daylight_through_a_10_nm_film_percent": 34, "width_of_hyperbolic_range_eV": 0.0, "absorption_of_a_small_sphere_in_water_um2_per_um3": {"400 to 700 nm": 26, "700 to 1350 nm": 3.8}, "mean_interband_ε2_from_800_to_2500_nm": 43}, "structure": {"cell": {"a": 4.135, "c": 9.665}, "sites": [["La", "1a", 0, 0, 0], ["Au", "2h", 0.5, 0.5, 0.1382], ["Au", "4i", 0, 0.5, 0.3388], ["Al", "1b", 0, 0, 0.5]], "relaxed_in": "r²SCAN", "starting_structure": "a calculated one from the Alexandria database"}, "ground_state": {"method": "r²SCAN", "program": "dft", "energy_above_hull_meV_per_atom": 73, "magnetic_order": "none"}, "notes_on_the_results": {"notes": ["The free electrons' plasma energy is 5.26 eV (6.0 across c and 3.3 along c). The plasmon is given for light polarised across c, where the crystal conducts best. That polarisation's ε₁ first rises through zero at 5.56 eV, but with an ε₂ of 4.7 that is too damped to count as a plasmon. With such a loss a zero counts only if its width is under a fifth of its energy, and this one's width is 2.72 eV. The lowest zero that is sharp, or has little loss, is the plasmon at 9.40 eV.", "For light polarised across c, the ε₂ of the transitions between bands is already over 1 at 0.3 eV, the lowest energy that is looked at, so no onset is given. A clear window, in which it stays under 1 just above the plasmon, is looked for only where the plasmon lies under 5 eV.", "At 633 nm, by axis, ε is −11 + 11i across c and −5.1 + 14i along c. Depending on the polarisation, it reflects 70% across c and 57% along c, a contrast of 14 points by the unrounded values.", "The absorption of a small sphere of it in water has no strong, clear peak between 0.5 and 5 eV, but rises to 80 μm² per μm³ by 5 eV. The sphere's plasmon needs ε₁ near −3.5 and a small ε₂.", "From 5.56 eV to 5.73 eV, ε₁ is negative for one polarisation and positive for another, and that is the widest of several such stretches. But to count as hyperbolic it has to be larger in size than ε₂ in both, and no such range is 0.05 eV wide. Within that stretch it comes nearest at 5.64 eV, where ε is 0.20 + 5.1i across c and −1.3 + 4.6i along c."]}, "run_times": {"this_property": ["r²SCAN single point with independent-particle optics (8 atoms, 384 k-points, 192-point k-mesh for the optics, 128 bands, k·p interpolation between the k-points): 54 s on 4 vCPUs (AMD EPYC)."]}}